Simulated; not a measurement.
{"formula": "Ca4PNSe", "space_group": "Cmcm", "property": "Seebeck coefficient against doping and temperature", "of": {"carriers": "holes"}, "method": {"name": "Boltzmann equation at a constant relaxation time, on HSE06's bands with spin–orbit coupling, as our own script fitted them to its levels and r²SCAN's", "program": "The DFT code and BoltzTraP2 26.3.1", "known_error": "In our only tests with gaps over 1 eV in r²SCAN, on three oxides and TiCoSb, whose gaps reach 2.2 eV, it fell short of all 14 measured coefficients, typically by a third."}, "notes": ["BoltzTraP2 interpolated the bands from 160 k-points that symmetry leaves distinct, and misses further points near the edges by about 1 meV.", "Each mass is that of one parabolic band with as many holes and the same conductivity or Seebeck coefficient.", "The values without an axis are for grains of all orientations side by side.", "While one sign of carrier conducts, the coefficient depends on how the relaxation time changes with energy, and not on its length. The second set of values has scattering in proportion to the density of states, which in doped crystals missed measurements by more, nearly always falling short, and sometimes had the wrong sign.", "Doping only moves the Fermi level in the static crystal's bands, which is crude at 10²¹ per cm³. Phonon drag and polarons are left out, and whether the crystal can be so doped or so heated isn't calculated.", "The remaining notes are on the crystal's structure and ground state.", "The gap in r²SCAN is typically 20 to 30% too narrow, by our tests."], "caution": "Some of these results are doubtful; see the notes after them.", "structure": {"cell": {"a": 6.533, "b": 14.912, "c": 6.539}, "sites": [["Ca", "4c", 0, 0.0811, 0.25], ["Ca", "4c", 0, 0.4107, 0.25], ["Ca", "8d", 0.25, 0.25, 0], ["P", "4c", 0, 0.8876, 0.25], ["N", "4c", 0, 0.2516, 0.25], ["Se", "4c", 0, 0.6082, 0.25]], "relaxed_in": "r²SCAN", "starting_structure": "a calculated one from the Alexandria database"}, "values": {"net_doping_per_cm3": [1e+18, 1e+19, 1e+20, 1e+21], "seebeck_coefficient_microvolt_per_K": {"300 K": [449, 263, 115, 42], "600 K": [572, 376, 196, 79], "900 K": [642, 445, 256, 109]}, "seebeck_coefficient_with_scattering_by_density_of_states_microvolt_per_K": {"300 K": [348, 169, 63, 8], "600 K": [475, 282, 118, 24], "900 K": [547, 350, 168, 44]}, "seebeck_coefficient_by_axis_microvolt_per_K": {"a": {"300 K": [472, 283, 122, 40], "600 K": [582, 385, 200, 77], "900 K": [646, 448, 257, 106]}, "b": {"300 K": [451, 262, 110, 43], "600 K": [570, 374, 196, 79], "900 K": [643, 445, 257, 106]}, "c": {"300 K": [431, 247, 112, 43], "600 K": [563, 368, 193, 82], "900 K": [639, 442, 255, 113]}}, "conductivity_over_relaxation_time_1e18_per_ohm_m_s": {"300 K": [0.051, 0.49, 4.5, 33], "600 K": [0.044, 0.44, 4.2, 32], "900 K": [0.039, 0.39, 3.8, 30]}, "conductivity_over_relaxation_time_by_axis_1e18_per_ohm_m_s": {"a": {"300 K": [0.051, 0.52, 5.4, 39], "600 K": [0.051, 0.51, 5.1, 39], "900 K": [0.047, 0.47, 4.6, 37]}, "b": {"300 K": [0.029, 0.28, 2.5, 20], "600 K": [0.025, 0.25, 2.3, 19], "900 K": [0.022, 0.22, 2.1, 17]}, "c": {"300 K": [0.072, 0.67, 5.6, 39], "600 K": [0.056, 0.56, 5.1, 39], "900 K": [0.049, 0.48, 4.6, 37]}}, "undoped_seebeck_coefficient_microvolt_per_K": {"900 K": -210}, "undoped_seebeck_coefficient_with_scattering_by_density_of_states_microvolt_per_K": {"900 K": -654}, "undoped_seebeck_coefficient_by_axis_microvolt_per_K": {"a": {"900 K": -251}, "b": {"900 K": -27}, "c": {"900 K": -237}}, "undoped_conductivity_over_relaxation_time_1e18_per_ohm_m_s": {"900 K": 0.00013}, "undoped_conductivity_over_relaxation_time_by_axis_1e18_per_ohm_m_s": {"a": {"900 K": 0.00017}, "b": {"900 K": 6.3e-05}, "c": {"900 K": 0.00017}}, "undoped_carriers_of_each_sign_per_cm3": {"900 K": 1300000000000000.0}, "fermi_level_below_the_valence_band_top_eV": {"300 K": [-0.06, 0.0, 0.1, 0.32], "600 K": [-0.2, -0.07, 0.07, 0.31], "900 K": [-0.36, -0.18, 0.01, 0.29]}, "conductivity_mass_in_electron_masses": {"300 K": [0.56, 0.57, 0.62, 0.86], "600 K": [0.64, 0.64, 0.67, 0.88], "900 K": [0.72, 0.72, 0.75, 0.93]}, "seebeck_mass_in_electron_masses": {"300 K": [0.71, 0.75, 0.92, 1.4], "600 K": [0.92, 0.93, 1.0, 1.4], "900 K": [1.1, 1.1, 1.1, 1.3]}, "highest_power_factor_over_relaxation_time_1e10_W_per_m_K2_s": {"300 K": 6.0, "600 K": 20, "900 K": 37}, "doping_at_that_power_factor_per_cm3": {"300 K": 1e+20, "600 K": 8e+20, "900 K": 7e+20}, "seebeck_coefficient_at_that_power_factor_microvolt_per_K": {"300 K": 110, "600 K": 86, "900 K": 127}, "with_a_coefficient_of_at_least_100_microvolt_per_K": {"highest_power_factor_over_relaxation_time_1e10_W_per_m_K2_s": {"600 K": 20}, "doping_at_that_power_factor_per_cm3": {"600 K": 5e+20}, "seebeck_coefficient_at_that_power_factor_microvolt_per_K": {"600 K": 101}}, "gap_of_these_bands_eV": 1.68}, "ground_state": {"method": "r²SCAN", "program": "dft", "energy_above_hull_meV_per_atom": 35, "magnetic_order": "none"}, "notes_on_the_results": {"notes": ["The bands are r²SCAN's, corrected by a fit to HSE06's own levels at 50 k-points. Near the edges the fit misses a point that is left out of it by about 8 meV, on average.", "The bands have a gap of 1.68 eV, against a gap of 1.14 eV in r²SCAN with spin–orbit coupling.", "Within 0.3 eV of their top, the valence bands have maxima at Γ (one valley), at Γ (one valley, 0.04 eV lower) and at Γ (one valley, 0.24 eV lower).", "The undoped values hang on the gap, and the coefficient above all on the assumption that electrons and holes have the same relaxation time. At 900 K they hold only for a perfect crystal, since a real one's defects can outnumber so few carriers. At 900 K the coefficient can be tens of μV/K off, since the sums count no state over 18 kT from the Fermi level. At 300 and 600 K the gap is too wide for the sums to give them.", "The highest power factor is sought among the dopings of 10¹⁷ to 10²¹ per cm³ that give the coefficient the carriers' own sign, and leave the Fermi level within 0.5 eV of the gap. At 600 K its coefficient is under 100 μV/K in size, so the carriers' own conduction of heat would leave a poor thermoelectric."]}, "run_times": {"this_property": ["r²SCAN+SOC single point with band energies, 6 runs (14 atoms, 36 k-points): from 8 s (bands at 4 k-points) to 45 s (bands at 87 k-points) on 16 vCPUs (AMD EPYC), summing to 2.2 min.", "Gaussian-process model of a hybrid's correction to the bands, 4 runs: 1 to 2 s each on 4 vCPUs (AMD EPYC), summing to 5 s.", "HSE06+SOC single point with band energies, 6 runs (14 atoms, 3×3×3 k-mesh, light settings): from 59 s (bands at 9 k-points) to 2.9 min (bands at 6 k-points) on 32 vCPUs, summing to 12 min.", "BoltzTraP2, band interpolation and Boltzmann transport (14 atoms, 9 bands, 160 irreducible k-points): 4 s on 4 vCPUs (AMD EPYC).", "BoltzTraP2, band interpolation and search for valleys (14 atoms, 9 bands, 160 irreducible k-points): 2 s on 4 vCPUs (AMD EPYC).", "Together these used 7.1 vCPU-hours."]}}